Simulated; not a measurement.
{"formula": "BaZnSi", "space_group": "P6_3/mmc", "property": "Seebeck coefficient against doping and temperature", "of": {"carriers": "electrons"}, "method": {"name": "Boltzmann equation at a constant relaxation time, on r²SCAN's bands with spin–orbit coupling", "program": "The DFT code and BoltzTraP2 26.3.1", "known_error": "In our tests on six undoped semimetals at 300 K, it had the wrong sign in four, and missed the measured coefficients by 9 to 177 μV/K. In later tests with the DFT code on ScAs and WSi₂, whose bands overlap by over 1 eV, it had the right signs, and missed their small coefficients by up to 7 μV/K. Our only test on a doped crystal whose bands overlap by over 0.1 eV in r²SCAN was Cu₃SbSe₄, which is really a semiconductor, and there it missed measured coefficients by up to 340 μV/K. Our checks add no k-points between the lines that a note describes, so a value can occasionally be off by several times what they show, above all where many bands cross near an edge, as in a supercell."}, "notes": ["Each mass is that of one parabolic band with as many electrons and the same conductivity or Seebeck coefficient. Those are of the electrons alone, and count the undoped crystal's own among them.", "The values without an axis are for grains of all orientations side by side.", "While one sign of carrier conducts, the coefficient depends on how the relaxation time changes with energy, and not on its length. The second set of values has scattering in proportion to the density of states, which in doped crystals missed measurements by more, nearly always falling short, and sometimes had the wrong sign. Among undoped semimetals it had the measured sign in CoSi, NbP, NbAs, TaAs and ScAs, but on r²SCAN's bands not in Fe₂VAl.", "Doping only moves the Fermi level in the static crystal's bands, which is crude at 10²¹ per cm³. Phonon drag and polarons are left out, and whether the crystal can be so doped or so heated isn't calculated."], "caution": "Some of these results are doubtful; see the notes after them.", "structure": {"cell": {"a": 4.351, "c": 9.844}, "sites": [["Ba", "2a", 0, 0, 0], ["Zn", "2c", "1/3", "2/3", 0.25], ["Si", "2d", "1/3", "2/3", 0.75]], "relaxed_in": "r²SCAN", "starting_structure": "a measured one from the Crystallography Open Database"}, "values": {"net_doping_per_cm3": [1e+18, 1e+19, 1e+20, 1e+21], "seebeck_coefficient_microvolt_per_K": {"300 K": [-2, -2, -2, -3], "600 K": [-2, -2, -2, -7], "900 K": [2, 2, 1, -10]}, "seebeck_coefficient_with_scattering_by_density_of_states_microvolt_per_K": {"300 K": [1, 1, 2, 10], "600 K": [3, 3, 4, 16], "900 K": [9, 9, 10, 20]}, "seebeck_coefficient_by_axis_microvolt_per_K": {"a": {"300 K": [2, 2, 2, 0], "600 K": [6, 6, 5, -1], "900 K": [13, 12, 11, -1]}, "c": {"300 K": [-30, -30, -29, -21], "600 K": [-56, -56, -54, -38], "900 K": [-74, -73, -72, -55]}}, "conductivity_over_relaxation_time_1e18_per_ohm_m_s": {"300 K": [89, 90, 90, 93], "600 K": [90, 90, 91, 94], "900 K": [93, 93, 93, 96]}, "conductivity_over_relaxation_time_by_axis_1e18_per_ohm_m_s": {"a": {"300 K": [120, 120, 120, 110], "600 K": [120, 120, 120, 120], "900 K": [120, 120, 120, 120]}, "c": {"300 K": [33, 34, 35, 50], "600 K": [34, 34, 35, 49], "900 K": [34, 34, 35, 47]}}, "undoped_seebeck_coefficient_microvolt_per_K": {"300 K": -2, "600 K": -2, "900 K": 2}, "undoped_seebeck_coefficient_with_scattering_by_density_of_states_microvolt_per_K": {"300 K": 1, "600 K": 3, "900 K": 9}, "undoped_seebeck_coefficient_by_axis_microvolt_per_K": {"a": {"300 K": 2, "600 K": 6, "900 K": 13}, "c": {"300 K": -30, "600 K": -56, "900 K": -74}}, "undoped_conductivity_over_relaxation_time_1e18_per_ohm_m_s": {"300 K": 89, "600 K": 90, "900 K": 93}, "undoped_conductivity_over_relaxation_time_by_axis_1e18_per_ohm_m_s": {"a": {"300 K": 120, "600 K": 120, "900 K": 120}, "c": {"300 K": 33, "600 K": 34, "900 K": 34}}, "undoped_carriers_of_each_sign_per_cm3": {"300 K": 6.9e+20, "600 K": 7.4e+20, "900 K": 8.4e+20}, "fermi_level_above_the_conduction_band_bottom_eV": {"300 K": [0.29, 0.29, 0.31, 0.41], "600 K": [0.29, 0.29, 0.3, 0.41], "900 K": [0.29, 0.29, 0.3, 0.4]}, "conductivity_mass_in_electron_masses": {"300 K": [0.48, 0.48, 0.5, 0.64], "600 K": [0.51, 0.51, 0.53, 0.67], "900 K": [0.57, 0.57, 0.58, 0.71]}, "seebeck_mass_in_electron_masses": {"300 K": [0.74, 0.74, 0.75, 0.88], "600 K": [0.77, 0.77, 0.79, 0.91], "900 K": [0.84, 0.84, 0.85, 0.97]}, "highest_power_factor_over_relaxation_time_1e10_W_per_m_K2_s": {"300 K": null, "600 K": 0.51, "900 K": 0.9}, "doping_at_that_power_factor_per_cm3": {"300 K": null, "600 K": 1e+21, "900 K": 1e+21}, "seebeck_coefficient_at_that_power_factor_microvolt_per_K": {"300 K": null, "600 K": -7, "900 K": -10}, "overlap_of_these_bands_eV": 0.78}, "ground_state": {"method": "r²SCAN", "program": "dft", "energy_above_hull_meV_per_atom": 0, "magnetic_order": "none"}, "notes_on_the_results": {"notes": ["The undoped crystal's own electrons and holes change the coefficient by 10 μV/K or more up to 10²¹ per cm³ at 300 K, up to 10²¹ at 600 K and up to 10²¹ at 900 K, and the second set's often at heavier doping and lower temperature too. Those values, of which some even have their sign reversed, hang on the overlap, and on giving electrons and holes the same relaxation time. r²SCAN can close a real gap. HSE06 gives these bands no gap.", "The bands have an overlap of 0.78 eV, against an overlap of 0.78 eV without spin–orbit coupling. A narrow gap or an overlap can change much with the method, and these results with it.", "Within 0.3 eV of their bottom, the conduction bands have minima at a point near k = (0.5, 0, 0.11) (6 valleys). Here k is in the reciprocal axes of the conventional cell. Valleys with a barrier of under 15 meV between them count as one. Where two bands cross, the interpolation can make the crossing look like a valley.", "The sums count the calculated bands' states within 1.2 eV of the band edges, with BoltzTraP2's limit on the Fermi function's argument (fd._FD_XMAX) set to 60. For the second set, our script finds the mean squared velocity at each energy in bins of 0.005 meV, on up to eight randomly shifted k-meshes.", "BoltzTraP2 interpolated the bands from 1,709 k-points that symmetry leaves distinct, and misses further points in and around the overlap by about 2 meV. The crystal's lattice planes lie up to 9.8 Å apart, so each k-point near a band edge was put on a line of 16 across the zone, at right angles to those planes. As a check, the sums were repeated with lines of half as many, and with a Fourier series that is smoother from one line to the next, and on a coarser mesh of the interpolated bands, each time with other random shifts. That changes the given tables of Seebeck coefficients and conductivities by 3% or less, with a coefficient's size taken as at least 86 μV/K and at most 500. Any that it changes by over 5%, or doesn't give, is null, as is an axis's coefficient wherever its conductivity is. So is any mass or power factor that rests on one, or itself changes by over 10%, or whose best doping isn't settled.", "If the real crystal has a gap, even HSE06 may leave it too narrow or closed, since the structure was relaxed without one, which can move the bonds that set it.", "The undoped values hang on the overlap, and the coefficient above all on the assumption that electrons and holes have the same relaxation time. At 300 and 600 K the two sets disagree even in its sign, so the bands alone don't settle it.", "The highest power factor is sought among the dopings of 10¹⁷ to 10²¹ per cm³ that give the coefficient the carriers' own sign, and leave the Fermi level within 0.5 eV of the overlap. At 600 and 900 K it is still rising at one of those limits. At 600 and 900 K its coefficient is under 100 μV/K in size, so the carriers' own conduction of heat would leave a poor thermoelectric."]}, "run_times": {"this_property": ["r²SCAN+SOC single point with band energies, 4 runs (6 atoms, 500 k-points): from 10 s (bands at 36 k-points) to 34 s (bands at 240 k-points) on 16 vCPUs (AMD EPYC), summing to 78 s.", "r²SCAN+SOC single point with band energies, 5 runs (6 atoms, 500 k-points): from 45 s (bands at 211 k-points) to 2.8 min (bands at 210 k-points) on 4 vCPUs (Intel Xeon), summing to 8.2 min.", "BoltzTraP2, band interpolation and Boltzmann transport, 4 runs (6 atoms, 8 bands): from 47 s to 1.8 min (both of those: 1,709 irreducible k-points) on 4 vCPUs (AMD EPYC), summing to 5.1 min.", "BoltzTraP2, band interpolation and search for valleys (6 atoms, 8 bands, 664 irreducible k-points): 25 s on 4 vCPUs (AMD EPYC).", "Together these used 76 vCPU-minutes."]}}